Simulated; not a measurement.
{"property": "capture of carriers at a defect's level", "host": "bixbyite Y₂O₃", "formula": "Y2O3", "space_group": "Ia-3", "defect": "Bi on a site of Y", "symbol": "Bi_Y", "level": "(-1/-2)", "lies_on": "site 2 of Y's 2 kinds (6 O at a mean 2.28 Å in the crystal)", "method": "Every value is calculated by DFT, and not measured, in our plane-wave PAW DFT code. Each is under its method's name: the screened hybrid HSE06; DD-r²SCAN, which is r²SCAN with a share of 1/ε∞ = 0.267 of unscreened exact exchange; the middle-range hybrid HISS; or plain r²SCAN, whose gap is too narrow. The cell has 160 sites, on r²SCAN's lattice, with one mean-value k-point and smooth cutoffs centred on 510 eV (HSE06 and HISS) and 540 eV (DD-r²SCAN and r²SCAN). Each charge's start came from a search of many sites, shapes and spins in r²SCAN and HSE06. HSE06 relaxed those starts. To find two states that a downhill path joins, one charge's structure is then given the other charge and relaxed. Each method relaxed both states at those spins, and followed each along the line through the minima, with closed shells kept unpolarised. Lower electronic states were searched for at both minima's structures, and not at the other points. The points take a looser SCF tolerance than the default, which moved a test's energy by under 0.2 meV. Where the carrier leaves its orbital on the defect, the difference of the two curves is extended as a straight line. Levels have Kumagai and Oba's correction (Phys. Rev. B 89, 195205), and count from that method's own band edges. The ions beyond the cell are added, as a second vibration that a point charge displaces, to the relaxation energies, Huang–Rhys factors, light, barriers and cross-sections. Cross-sections follow Alkauskas, Yan and Van de Walle (Phys. Rev. B 90, 075202), on each method's anharmonic curves. All take HSE06's electron–phonon coupling with the bands within 26 meV of the edge, uncorrected for the cell's charge, and a point charge's Sommerfeld factor at HSE06's harmonic mean mass. That analysis is by our own code. There is no spin–orbit coupling, dispersion term, vibrational entropy or narrowing of the gap by vibrations.", "lab_check": {"result": "This kind missed most of the marks that were set before it was compared with measurements. Only its levels passed. The figures are HSE06's, mostly for Si, Ge and GaN, and no gate oxide or silicon nitride was checked.", "levels": "Passed in HSE06 and DD-r²SCAN, and missed in the other two. 55 of 57 were found, and missed by 0.13 eV on average (10% of the gap), and by up to 0.67. DD-r²SCAN's missed by 0.13, HISS's by 0.18 and r²SCAN's by 0.28. Differences within a host missed by 0.14 eV, which is 90% of their mean size, though those over 0.2 eV had the right sign in 93% of pairs. The only three in oxides (Ga₂O₃ and ZnO) were all about 0.4 eV too shallow (34 to 71% of their depth). HSE06's gaps of GaN and AlN are 8% too narrow, and the other hybrids' 5 to 16% too wide. Oxides' gaps may be further off.", "relaxation_energies": "Missed. 20 were too large by 0.17 eV on average (53% of the measured mean), as an offset and not a factor, and the other hybrids' were larger still. In GaN about 0.07 eV of that comes from how the measured ones are defined. Changes within a host were good to 28%, and those over 0.1 eV had the right sign in 96% of pairs. Ten phonon energies were 37% too low, largely as they leave out the ions beyond the cell.", "light": "Missed. All 16 energies were too low, by 0.45 eV on average (17%; DD-r²SCAN's missed by 12% and HISS's by 11%) and by up to 1.3 in ZnO, though changes over 0.2 eV within a host all had the right sign. Ten widths in GaN were within 11% on average, but their order was unreliable.", "cross_sections": "Missed badly. 30 of 44 got a value. The 16 that release under three times their relaxation energy were off by a median factor of 10, and by up to 10⁵. The other 14 were off by a median factor of about 6,000, and by up to 10¹⁰ or more, nearly all too low, as were all 7 at attractive centres.", "barriers": "Missed. The cross-sections' own had a value for only 11, which missed by 0.02 eV on average, or as much as their size. Of the 16 classical barriers on the curves, 8 were under 0.1 eV, and the rest were 0.12 to 2.3 eV. So a high barrier or a small cross-section here doesn't show that the real capture is slow."}, "known_error": "A random sample, of 69 levels of 25 defects, was repeated in HSE06 in a cell about twice as large, at one k-point. In gaps over 2 eV the levels moved by 0.3% of the gap on average, the relaxation energies by 1.5% of their mean and the barriers by 5% of theirs. In narrower gaps those were 1.3%, 7% and 27%, the last mostly in a few cases. Cross-sections typically moved under twofold, but at worst by over 10⁵ (in Ge). By the later, fuller set of those repeats, about one in nine distances between the minima, and one in seven Huang–Rhys factors, moved by 10% or more. Searching 26 crossings in all coordinates changed their barriers by about 20% of their mean, and lowered 5 by over 0.1 eV. In a small cell, VASP's HSE06 repeated 172 sums of the two relaxation energies to 0.3% of their mean in the wider gaps, and to 0.5% in the narrower. In one more it ended in another electronic state, and was 55% higher. A barrier that rests on an extended curve is rough. Searching 47 defects again, with three times the random moves, found a state that was over 0.1 eV lower at 5 of their 154 stable charges (3%), all in oxides.", "definitions": "Q is the mass-weighted distance along the straight line from the higher charge's minimum (x = 0) to the lower's (x = 1). A charge's relaxation energy is its energy at the other's structure above its own minimum. Its phonon energy is from the cell's curvature along Q about that minimum, and its Huang–Rhys factor counts the phonons in its relaxation. A barrier on the curves is the least classical energy at which the two states meet, with the carrier at its band's edge. Tunnelling or a crossing off the line can make a real activation energy far lower, and a repulsive centre's field adds to it. Marcus's is (released − λ)²/4λ, for the mean relaxation energy λ, where the two are within twofold. A capture is inverted if it releases more than the final charge's relaxation energy. Light's energies are vertical ones, between the level and that band's edge. They're given where they lie in the gap and both charges keep the carrier on the defect, and don't show that it glows. A width is at half height, for a Gaussian. It takes one vibration along the line for all those in the cell, and so is narrower than they would give wherever soft and stiff ones both take part. A cross-section is for direct capture by many phonons alone, into one final structure, and is the coefficient over √(3kT/m), with the density-of-states mass. It leaves out capture through excited or hydrogen-like states, other vibrations, Auger capture and light, so a real one can be far larger. The carrier is taken to be in its band, though many oxides trap holes by themselves. A host's atom between the sites, with an empty site beside it, has sometimes just swung aside by about 1 Å, with its bonds whole. A small v is a vacancy.", "notes_with_values_in_HSE06_unless_they_name_another_method": ["In this host HSE06 traps a hole with no defect, about 0.13 eV from its band's edge. So a defect binds one only by as much as its level is deeper than that.", "Some of these results are doubtful; see the notes after them."], "band_gap_eV": {"HSE06": 5.66, "DD-r²SCAN": 6.82, "HISS": 6.42, "r²SCAN": 4.67}, "level_above_valence_band_eV": {"HSE06": 4.41, "DD-r²SCAN": 5.15, "HISS": 5.02, "r²SCAN": 3.73}, "distance_between_the_minima_u½Å": {"HSE06": 4.29, "DD-r²SCAN": 4.14, "HISS": 4.23, "r²SCAN": 4.18}, "longest_move_of_an_atom_Å": {"HSE06": 0.27, "DD-r²SCAN": 0.25, "HISS": 0.26, "r²SCAN": 0.26}, "part_of_each_relaxation_energy_from_ions_beyond_the_cell_eV": 0.29, "states": [{"charge": -1, "net_spin_μB": 1, "structure_in_HSE06": "One Bi lies 0.44 Å from a 6-fold site of Y, with 5 O at 2.24 to 2.71 Å.", "relaxation_energy_eV": {"HSE06": 1.11, "DD-r²SCAN": 1.14, "HISS": 1.17, "r²SCAN": 1.06}, "phonon_energy_meV": {"HSE06": 20, "DD-r²SCAN": 21, "HISS": 21, "r²SCAN": 20}, "Huang_Rhys_factor": {"HSE06": 45.0, "DD-r²SCAN": 44.0, "HISS": 46.0, "r²SCAN": 43.0}}, {"charge": -2, "net_spin_μB": 0, "structure_in_HSE06": "One Bi lies 0.71 Å from a 6-fold site of Y, with 4 O at 2.24 to 2.71 Å.", "relaxation_energy_eV": {"HSE06": 1.21, "DD-r²SCAN": 1.24, "HISS": 1.27, "r²SCAN": 1.14}, "phonon_energy_meV": {"HSE06": 21, "DD-r²SCAN": 22, "HISS": 22, "r²SCAN": 21}, "Huang_Rhys_factor": {"HSE06": 48.0, "DD-r²SCAN": 47.0, "HISS": 49.0, "r²SCAN": 45.0}}], "electron_capture": {"reaction": "Bi_Y(-1) + e⁻ → Bi_Y(-2)", "centre": "repulsive", "energy_released_eV": {"HSE06": 1.25, "DD-r²SCAN": 1.67, "HISS": 1.4, "r²SCAN": 0.95}, "barrier_on_the_curves_eV": {"HSE06": 0.0, "DD-r²SCAN": 0.04, "HISS": 0.0, "r²SCAN": 0.01}, "Marcus's_barrier_eV": {"HSE06": 0.0, "DD-r²SCAN": 0.05, "HISS": 0.01, "r²SCAN": 0.01}, "emitted_light_eV": {"DD-r²SCAN": 0.43, "HISS": 0.13}, "absorbed_light_that_frees_the_carrier_eV": {"HSE06": 2.36, "DD-r²SCAN": 2.81, "HISS": 2.57, "r²SCAN": 2.0}, "doubts_on_the_cross_section": "The coupling along the line is very weak, as it is where symmetry forbids it, so other vibrations, or a band just past the edge, may carry the capture.", "direct_multiphonon_cross_section_at_300_K_cm²": {"HSE06": 9e-18, "DD-r²SCAN": 3.1e-18, "HISS": 8.1e-18, "r²SCAN": 5.9e-18}, "its_range_among_the_hybrids_in_decades": 0.5, "in_HSE06": {"coupling_eV_per_u½Å": 0.0039, "coupling_taken_at": "Bi_Y(-2)", "Sommerfeld_factor_at_300_K": 0.015, "coefficient_at_300_K_cm³_per_s": 1.5e-10, "cross_section_cm²": {"150 K": 3.2e-18, "450 K": 1.3e-17}, "its_activation_energy_near_300_K_eV": 0.03}}, "hole_capture": {"reaction": "Bi_Y(-2) + h⁺ → Bi_Y(-1)", "centre": "attractive", "energy_released_eV": {"HSE06": 4.41, "DD-r²SCAN": 5.15, "HISS": 5.02, "r²SCAN": 3.73}, "barrier_on_the_curves_eV": {"HSE06": "over 2.5", "DD-r²SCAN": "over 2.5", "HISS": "over 2.5", "r²SCAN": "over 2.5"}, "Marcus's_barrier_eV": {"HSE06": 2.27, "DD-r²SCAN": "over 2.5", "HISS": "over 2.5", "r²SCAN": 1.57}, "emitted_light_eV": {"HSE06": 3.3, "DD-r²SCAN": 4.01, "HISS": 3.85, "r²SCAN": 2.67}, "its_width_at_0_K_eV": {"HSE06": 0.44, "DD-r²SCAN": 0.45, "HISS": 0.46, "r²SCAN": 0.44}, "absorbed_light_that_frees_the_carrier_eV": {"HSE06": 5.61, "DD-r²SCAN": 6.39, "HISS": 6.29}, "doubts_on_the_cross_section": "In HSE06 the capture releases over three times its relaxation energy, where one vibration gives far too little, and other routes usually take over. An attractive centre often captures much faster through its hydrogen-like states.", "direct_multiphonon_cross_section_at_300_K_cm²": {"HSE06": "under 1e-24", "DD-r²SCAN": "under 1e-24", "HISS": "under 1e-24", "r²SCAN": "under 1e-24"}, "in_HSE06": {"coupling_eV_per_u½Å": 0.0072, "coupling_taken_at": "Bi_Y(-1)", "Sommerfeld_factor_at_300_K": 40.0}}, "agreement_between_methods": {"the_level_lies": {"in the gap's upper half": "HSE06, DD-r²SCAN, HISS and r²SCAN"}, "the_lower_barrier_on_the_curves_is": {"the electron's": "HSE06, DD-r²SCAN, HISS and r²SCAN"}, "the_electron's_capture_is": {"inverted": "HSE06, DD-r²SCAN and HISS", "not inverted": "r²SCAN"}, "the_hole's_capture_is": {"inverted": "HSE06, DD-r²SCAN, HISS and r²SCAN"}, "range_of_λ_among_the_hybrids_as_percent_of_its_mean": 5}, "atoms_in_HSE06": {"orbital_that_takes_the_carrier": "By Löwdin's projections at x = 0.5 and one k-point, which can make like atoms differ, it has 54% on Bi1 (mostly p), 7% on Y1 (mostly d), 6% on Y2 (mostly d) and 6% on Y3 (mostly d), and 1% on the half of the atoms that is furthest from the defect.", "bonds_and_near_distances_that_change_most_Å_from_-1_to_-2": ["O4–Bi1 2.509 → 2.710", "Y1–O8 2.304 → 2.375", "Y2–O10 2.275 → 2.325", "O3–Bi1 2.415 → 2.461", "Y4–O9 2.327 → 2.369", "O7–Y5 2.247 → 2.208"], "columns": "atom | place at x = 0, in Å from the defect's middle | move to x = 1, in Å | moments at x = 0 and 1, in μB | Bader charges likewise", "nearest_atoms": ["Bi1 | 0.00 0.00 0.00 | 0.17 0.16 0.12 | 0.47 0.00 | 1.36 0.75", "O1 | 1.45 0.79 -1.52 | 0.01 0.01 -0.07 | 0.05 0.00 | -1.43 -1.43", "O2 | 1.44 -1.44 1.02 | 0.00 -0.04 0.03 | 0.03 0.00 | -1.44 -1.43", "O3 | -1.31 1.21 1.63 | -0.07 0.03 0.07 | 0.06 0.00 | -1.44 -1.44", "O4 | -1.52 1.32 -1.50 | -0.04 0.08 -0.06 | 0.01 0.00 | -1.46 -1.47", "O5 | -1.58 -1.87 1.18 | -0.09 -0.14 0.08 | 0.03 0.00 | -1.46 -1.47", "O6 | -1.23 -1.80 -2.03 | -0.09 -0.07 -0.10 | 0.04 0.00 | -1.46 -1.45", "Y1 | 0.10 2.71 2.43 | 0.03 -0.04 -0.05 | 0.07 0.00 | 2.22 2.19", "Y2 | 2.74 2.36 -0.54 | -0.05 -0.03 0.02 | 0.06 0.00 | 2.22 2.19", "Y3 | 2.74 -0.28 2.45 | -0.04 0.04 -0.04 | 0.05 0.00 | 2.23 2.20", "Y4 | -2.55 -0.28 -2.82 | 0.01 0.01 0.02 | 0.01 0.00 | 2.24 2.24", "O7 | 1.72 3.57 1.06 | 0.03 0.06 -0.01 | 0.02 0.00 | -1.50 -1.50", "O8 | -1.52 3.54 3.84 | -0.01 0.00 0.00 | 0.00 0.00 | -1.49 -1.49", "O9 | -3.63 -1.77 -4.24 | -0.02 0.00 -0.01 | 0.00 0.00 | -1.49 -1.49", "O10 | 4.12 3.97 -1.37 | -0.01 -0.01 -0.01 | 0.00 0.00 | -1.49 -1.50", "Y5 | 2.74 5.02 2.45 | 0.00 0.01 0.01 | 0.00 0.00 | 2.24 2.23"]}, "curves_in_HSE06": {"columns": "x | Q in u½Å | the cell's energy in eV above its own minimum, of Bi_Y(-1) | of Bi_Y(-2). Brackets mark a point that the curve leaves out, as one charge's electrons are changing their state there or before it, and a dash one that wasn't obtained.", "points": ["-1.72 | -7.39 | (2.019) | –", "-1.23 | -5.27 | 1.387 | –", "-0.82 | -3.51 | 0.609 | (2.667)", "-0.41 | -1.74 | 0.147 | 1.756", "0.00 | 0.00 | 0.000 | 0.916", "0.25 | 1.07 | 0.053 | 0.522", "0.50 | 2.15 | 0.209 | 0.235", "0.75 | 3.22 | 0.465 | 0.059", "1.00 | 4.29 | 0.818 | 0.000", "1.38 | 5.94 | 1.544 | 0.145", "1.78 | 7.64 | 2.521 | 0.607", "2.18 | 9.34 | 3.744 | 1.408", "2.59 | 11.10 | 5.283 | 2.608"]}, "host_crystal": {"primitive_cell_Å": ["5.3045 5.3045 5.3045", "5.3045 -5.3045 -5.3045", "-5.3045 5.3045 -5.3045"], "supercell_matrix": [[-1, 1, 0], [0, -1, 1], [1, 2, 1]], "nearest_image_Å": 15, "means_over_directions_in_r²SCAN": {"optical_permittivity": 3.75, "static_permittivity": 12.8, "mean_longitudinal_optical_phonon_meV": 74}, "masses_of_one_band_and_valley_in_HSE06": {"electron": {"density_of_states": 0.52, "harmonic_mean": 0.52}, "hole": {"density_of_states": 2.9, "harmonic_mean": 2.5}}}, "notes_on_the_results": {"notes_with_values_in_HSE06_unless_they_name_another_method": ["This Bi_Y(-1) lies 0.07 eV above the lowest that was found at that charge, which lies on site 1 of Y's 2 kinds (6 O at a mean 2.28 Å in the crystal). The level between the two charges' lowest states, which needs a change of site, is at 4.47 eV from the valence band's edge.", "Bi_Y(-1) is never the lowest charge (a negative U), by at least 0.15 eV: 0 and -2 are equal at 4.62 eV from the valence band's edge, though their lowest states and its own aren't all on one kind of site."]}, "run_times": ["HSE06 relaxation and search for lower electronic states in our DFT code, 4 runs (160 atoms): 29 to 49 s each on one H100.", "HSE06 in our DFT code: both charges' relaxations, the points of both curves, and the searches for lower electronic states (160 atoms): 235 s on one H100.", "HSE06 relaxation of the perfect supercell, and band edges in the primitive cell, in our DFT code (160 atoms): 20 s on one H200.", "HSE06 electron–phonon couplings with the band edges in our DFT code (160 atoms): 296 s on one H100.", "DD-r²SCAN in our DFT code: both charges' relaxations, the points of both curves, and the searches for lower electronic states (160 atoms): 314 s on one H100.", "DD-r²SCAN relaxation of the perfect supercell, and band edges in the primitive cell, in our DFT code (160 atoms): 20 s on one H200.", "HISS in our DFT code: both charges' relaxations, the points of both curves, and the searches for lower electronic states (160 atoms): 295 s on one H100.", "HISS relaxation of the perfect supercell, and band edges in the primitive cell, in our DFT code (160 atoms): 37 s on one H200.", "r²SCAN in our DFT code: both charges' relaxations, the points of both curves, and the searches for lower electronic states (160 atoms): 1,498 s on 32 vCPUs (AMD EPYC 9755).", "r²SCAN relaxation of the perfect supercell, and band edges in the primitive cell, in our DFT code (160 atoms): 18 s on 32 vCPUs (AMD EPYC)."]}